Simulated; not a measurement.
{"formula": "Ca2Zn3Ga4Al", "space_group": "P-4m2", "property": "relaxed structure and formation energy", "method": {"name": "r²SCAN", "program": "dft", "known_error": "On alloys and other crystals with few anions or none in our tests, it missed measured formation enthalpies by 0.05 eV per atom and volumes by 1.5% on average. Its competing phases and elements may have used any of our builds. Put on one zero, their energies agreed within 0.13 meV per atom in nine of ten, but about one magnetic run in fifty ended in another state."}, "notes": ["A learned potential took the relaxation's first steps, and DFT finished it. No distortion of lower symmetry was looked for, except any that an order of spins or orbitals brings, so the crystal may be unstable against one.", "The hull is built from a list of measured and predicted phases of these elements, in the same method. Most of those were relaxed by a learned potential and then loosely by DFT, which in a few left the potential's cell as it was.", "The states at the Fermi level are averaged over about 0.1 eV.", "A label such as Zn1 counts that element's sites, in the structure's order.", "The formation energy is relative to fcc Ca, hcp Zn, α-Ga and fcc Al.", "Our list of phases has no other structure of this formula, so none was compared."], "values": {"formation_energy_eV_per_atom": -0.415, "energy_above_hull_meV_per_atom": 8, "cohesive_energy_eV_per_atom": 2.77, "band_gap_eV": 0.0, "states_at_fermi_level_per_eV_per_atom": 0.29, "unenhanced_sommerfeld_coefficient_mJ_per_K2_per_mol_of_atoms": 0.68, "density_g_per_cm3": 5.13, "volume_Å3_per_atom": 18.86, "magnetic_order": "none", "dimensions_of_bonding": 3, "is_polar": false, "nearest_neighbours_Å": {"Zn–Ga": 2.45, "Ga–Al": 2.59, "Ca–Zn": 3.15}, "neighbours": {"Ca": "6 Zn (4 at 3.15 and 2 at 3.48 Å), 8 Ga (4 at 3.16 and 4 at 3.44 Å) and 2 Al at 3.48 Å", "Zn1": "4 Ga at 2.59 Å, 4 Al at 2.91 Å and 4 Ca at 3.48 Å [distorted cuboctahedron]", "Zn2": "5 Ga (1 at 2.45 and 4 at 2.57 Å) and 4 Ca at 3.15 Å", "Ga1 and Ga2": "4 Zn at 2.57 Å, 4 Ga at 2.91 Å and 4 Ca at 3.44 Å [distorted cuboctahedron]", "Ga3": "3 Zn (1 at 2.45 and 2 at 2.59 Å), 2 Al at 2.59 Å and 4 Ca at 3.16 Å", "Al": "4 Ga at 2.59 Å, 4 Zn at 2.91 Å and 4 Ca at 3.48 Å [distorted cuboctahedron]"}, "lowest_mixture_of_other_formulas": [{"formula": "CaZn2Ga2", "space_group": "I4/mmm", "share_of_atoms": 0.5, "formation_energy_eV_per_atom": -0.409, "structure_is_from": "Alexandria"}, {"formula": "CaZnGa2Al", "space_group": "I-4m2", "share_of_atoms": 0.5, "formation_energy_eV_per_atom": -0.437, "structure_is_from": "OQMD"}], "energy_above_that_mixture_meV_per_atom": 8}, "structure": {"cell": {"a": 4.114, "c": 11.142}, "sites": [["Ca", "2g", 0, 0.5, 0.2524], ["Zn", "1a", 0, 0, 0], ["Zn", "2g", 0, 0.5, 0.639], ["Ga", "1c", 0.5, 0.5, 0.5], ["Ga", "1d", 0, 0, 0.5], ["Ga", "2g", 0, 0.5, 0.8592], ["Al", "1b", 0.5, 0.5, 0]], "relaxed_in": "r²SCAN", "before_relaxation": {"source": "a calculated one from the Alexandria database", "space_group": "P-4m2", "cell": {"a": 4.119, "c": 11.447}, "sites": [["Ca", "2g", 0, 0.5, 0.252], ["Zn", "1a", 0, 0, 0], ["Zn", "2g", 0, 0.5, 0.6413], ["Ga", "1c", 0.5, 0.5, 0.5], ["Ga", "1d", 0, 0, 0.5], ["Ga", "2g", 0, 0.5, 0.8586], ["Al", "1b", 0.5, 0.5, 0]]}}, "notes_on_the_results": {"notes": ["The relaxed crystal is itself among the listed phases, one from Alexandria.", "No lower state came from starting with parallel spins."]}, "run_times": {"relaxation_and_ground_state": ["The learned potential PET-MAD, first guess at the structure, which DFT may not use (10 atoms): 13 s on 4 vCPUs (Intel Xeon).", "r²SCAN single point, 5 runs (10 atoms): from 10 s (196 k-points, light settings) to 21 s (196 k-points, spin-polarised, light settings) on 4 vCPUs (AMD EPYC), summing to 81 s.", "r²SCAN relaxation (10 atoms, 196 k-points, 6 steps): 23 s on 4 vCPUs (AMD EPYC).", "r²SCAN single point with band energies (10 atoms, 256 k-points, bands at 115 k-points): 19 s on 16 vCPUs (AMD EPYC).", "Together these used 13 vCPU-minutes."]}}